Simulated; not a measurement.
{"formula": "CrTi3S6", "space_group": "R-3", "property": "band gap", "method": {"name": "HSE06, without phonons or spin–orbit coupling", "program": "dft", "known_error": "In our tests on 44 magnetic insulators of 3d metals, HSE06 missed the measured gap, mostly an edge of absorption, by 0.7 eV on average, and was usually too wide."}, "notes": ["Whether the gap is direct is judged in the zone of the magnetic cell, which is twice as large as the crystal's primitive cell and folds its bands.", "HSE06 can open a false gap in a magnetic chalcogenide, pnictide or intermetallic compound of V, Cr, Fe, Co or Ni that is really a metal, or make a real gap far too wide: in one of our tests three times the measured one.", "The remaining notes are on the crystal's structure and ground state.", "Without a U, r²SCAN can turn an insulating sulfide or selenide with moments into a metal, as r²SCAN did GaV₄S₈ in our tests, though most such metals had no gap in HSE06 either.", "r²SCAN can give a metal moments that are too large, or that the real one lacks, and can choose the wrong order."], "caution": "Some of these results are doubtful; see the notes after them.", "values": {"band_gap_eV": 0.16, "gap_type": "indirect", "least_direct_gap_eV": 0.39}, "structure": {"cell": {"a": 5.916, "c": 17.529}, "sites": [["Cr", "3a", 0, 0, 0], ["Ti", "3b", 0, 0, 0.5], ["Ti", "6c", 0, 0, 0.172], ["S", "18f", 0.0029, 0.34, 0.751]], "relaxed_in": "r²SCAN", "starting_structure": "a calculated one from the Alexandria database"}, "ground_state": {"method": "r²SCAN", "program": "dft", "energy_above_hull_meV_per_atom": 2, "band_gap_eV": 0.0, "magnetic_order": "antiferromagnetic"}, "notes_on_the_results": {"notes": ["HSE06's state is the lower of two that were found with the d or f orbitals filled differently, by 7 meV per atom."]}, "run_times": {"this_property": ["HSE06 single point with band energies (20 atoms, 49 k-points, bands at 7 k-points, spin-polarised): 15 min on 16 vCPUs (AMD EPYC).", "HSE06 single point with band energies, 4 runs (20 atoms, 49 k-points, spin-polarised): from 17 min (bands at 7 k-points) to 22 min (bands at 19 k-points) on 32 vCPUs (AMD EPYC), summing to 81 min.", "PBEsol+U single point (20 atoms, 16 k-points, spin-polarised): 3.5 min on 4 vCPUs (AMD EPYC).", "PBEsol+U search for the lowest filling of the orbitals (20 atoms, 16 k-points, spin-polarised, light settings): 6.4 min on 4 vCPUs (AMD EPYC).", "PBEsol+U single point, 5 runs (20 atoms, 16 k-points, spin-polarised): 16 to 33 s each on 4 vCPUs (AMD EPYC), summing to 2.2 min.", "Together these used 48 vCPU-hours."]}}